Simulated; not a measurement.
{"formula": "Ra2SrN2", "space_group": "P-3m1", "property": "optical response and colour of a metal", "method": {"name": "r²SCAN+rVV10", "program": "dft", "known_error": "In our tests on 21 metals, its reflectance near 633 nm missed the measured one by 4 percentage points in the median, but by 19 to 28 in copper, TiN and AuAl₂, and in an earlier test by 38 in VN."}, "notes": ["The spectrum is that of independent particles, without local fields or spin–orbit coupling. The free electrons' damping isn't calculated, but taken as 0.1 eV. The transitions between bands are smeared by 0.1 eV, and their lifetimes, which would smooth peaks and dips, are left out.", "A reflectance is a flat surface's at normal incidence, and the colour is that of its mirror reflection in daylight. They and ε are means over polarisations. The film is free-standing and has that mean ε, and the sunlight is AM1.5G. The sphere is far smaller than the wavelength, and a value for a range is a mean over photon energy. The dip is the lowest clear local minimum from 390 to 750 nm, and its place is only rough.", "Local fields would change ε most for light polarised perpendicular to its layers.", "The remaining notes are on the crystal's structure and ground state.", "Nearly all the compounds of Ra from which the hull is built are copies of like elements' compounds, so a missing competing phase is likelier than usual."], "caution": "Some of these results are doubtful; see the notes after them.", "values": {"unscreened_plasma_energy_of_free_electrons_eV": null, "polarisation_of_plasmon_and_onset": "none, as they are those of the mean ε", "lowest_plasmon_eV": null, "interband_onset_eV": 0.36, "reflectance_percent": {"450 nm": 32, "550 nm": 23, "633 nm": 39, "650 nm": 42}, "permittivity_at_633_nm": {"ε1": 1.1, "ε2": 9.6}, "dip_in_reflectance": {"wavelength_nm": 550, "reflectance_percent": 23}, "interband_ε2": {"0.5 eV": 3.3, "0.75 eV": 4.6, "1 eV": 7.6, "1.25 eV": 8.8, "1.5 eV": 14, "2 eV": 8.5, "3 eV": 12, "5 eV": 3.8}, "colour_CIELAB": {"L*": 59, "a*": 17, "b*": -7, "C*": 18}, "sunlight_absorbed_by_an_opaque_piece_percent": 63, "daylight_through_a_10_nm_film_percent": 57, "width_of_hyperbolic_range_eV": 0.0, "absorption_of_a_small_sphere_in_water_um2_per_um3": {"400 to 700 nm": 14, "700 to 1350 nm": 4.5}, "mean_interband_ε2_from_800_to_2500_nm": 7.8}, "structure": {"cell": {"a": 3.909, "c": 10.143}, "sites": [["Ra", "2d", "1/3", "2/3", 0.299], ["Sr", "1a", 0, 0, 0], ["N", "2d", "1/3", "2/3", 0.8354]], "relaxed_in": "r²SCAN+rVV10", "starting_structure": "a guess, made by putting other elements into another crystal's structure, with its cell estimated from like compounds, by learned potentials and a fit to DFT's volumes"}, "ground_state": {"method": "r²SCAN+rVV10", "program": "dft", "energy_above_hull_meV_per_atom": 17, "magnetic_order": "none"}, "notes_on_the_results": {"notes": ["In this method it is a semimetal, whose few free carriers depend on how the Fermi level is smeared. Their plasma energy comes out about 0.4 eV (0.5 across c and 0.2 along c), which is too rough to count as a value, and the plasmon gets none either.", "Up to 8 eV, the mean ε₂ of the transitions between bands has local peaks of 14 at 1.6 eV, 12 at 3.1 eV, 5.1 at 4.8 eV and 4.5 at 5.8 eV. It first reaches 1 at 0.36 eV.", "At 633 nm, depending on the polarisation, it reflects 38% across c and 42% along c, a contrast of 4 points.", "Between 0.5 and 5 eV, a small sphere of it in water absorbs with its most prominent peak at 4.25 eV, where its cross-section for each volume is 57 μm² per μm³ and ε is −0.54 + 5.5i for the polarisation that absorbs most. By 5 eV that cross-section has risen further, to 75. The sphere's plasmon needs ε₁ near −3.5 and a small ε₂.", "From 3.17 eV to 3.99 eV, ε₁ is negative for one polarisation and positive for another, and that is the widest of several such stretches. But to count as hyperbolic it has to be larger in size than ε₂ in both, and no such range is 0.05 eV wide. Within that stretch it comes nearest at 3.60 eV, where ε is 2.5 + 7.6i across c and −2.4 + 3.9i along c.", "The remaining notes are on the crystal's structure and ground state.", "The ground state's bands, in r²SCAN+rVV10, touch or overlap only slightly, and that functional can close a real gap.", "Spin–orbit coupling takes the ground state's density of states at the Fermi level from 0.06 to 0.00 per eV per atom."]}, "run_times": {"this_property": ["r²SCAN+rVV10 single point with independent-particle optics (5 atoms, 605 k-points, 53 empty bands, k·p interpolation between the k-points): 22 min on 4 vCPUs (Intel Xeon)."]}}